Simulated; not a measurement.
{"formula": "K2Ir(IO3)6", "space_group": "R-3", "property": "electric field gradients and quadrupole couplings", "method": {"name": "r²SCAN", "program": "dft", "known_error": "These runs use the DFT code's usual PAW data, as the ground state did."}, "notes": ["The gradients are for atoms at rest. Vzz is the tensor's principal value of largest size. A coupling is the size of eQVzz/h, for the isotope's tabulated quadrupole moment Q (Stone, IAEA, INDC(NDS)-0833, 2021). A site's number counts its element's sites in the structure's order.", "Spin–orbit coupling is left out, which can move the gradients at and beside Ir and I. In our tests it moved some heavy elements' by next to nothing, and Bi's in Bi₂Se₃ by over half.", "The gradients are those of the magnetic state, whose order, uneven filling of the orbitals or slight distortion can give a site a gradient or an asymmetry that the structure's symmetry forbids. Where it makes a site's atoms differ, the largest is given. An NQR line leaves out the hyperfine field of that order, which would split it.", "The gradient at Ir depends on how its open d shell is filled, which spin–orbit coupling, left out here, can change. In our tests on four salts of Fe with nearly degenerate d orbitals, the splittings were mostly 1.6 to 3 times too large.", "The remaining notes are on the crystal's structure and ground state.", "The magnetic orders were compared without spin–orbit coupling, which is strong on Ir, and can change which is lowest.", "r²SCAN can choose the wrong magnetic order, or give one to a crystal that really has none."], "caution": "The crystal's structure or ground state is in some doubt; see the notes after the results.", "values": {"sites": {"K": {"Vzz_1e21_V_per_m2": 1.99, "asymmetry": 0.0, "isotope": "39K", "quadrupole_coupling_size_MHz": 2.9, "highest_NQR_line_MHz": 1.45}, "Ir": {"Vzz_1e21_V_per_m2": 35.0, "asymmetry": 0.0, "Vzz_axis": "along c", "isotope": "191Ir", "quadrupole_coupling_size_MHz": 692, "highest_NQR_line_MHz": 346}, "I": {"Vzz_1e21_V_per_m2": -55.8, "asymmetry": 0.29, "isotope": "127I", "quadrupole_coupling_size_MHz": 928, "highest_NQR_line_MHz": 274}, "O1": {"Vzz_1e21_V_per_m2": 14.1, "asymmetry": 0.08, "isotope": "17O", "quadrupole_coupling_size_MHz": 8.74, "highest_NQR_line_MHz": 2.62}, "O2": {"Vzz_1e21_V_per_m2": 15.4, "asymmetry": 0.22, "isotope": "17O", "quadrupole_coupling_size_MHz": 9.53, "highest_NQR_line_MHz": 2.83}, "O3": {"Vzz_1e21_V_per_m2": 13.0, "asymmetry": 0.6, "isotope": "17O", "quadrupole_coupling_size_MHz": 8.07, "highest_NQR_line_MHz": 2.28}}}, "structure": {"cell": {"a": 11.248, "c": 11.377}, "sites": [["K", "6c", 0, 0, 0.3255], ["Ir", "3a", 0, 0, 0], ["I", "18f", 0.0177, 0.4093, 0.7748], ["O", "18f", 0.0556, 0.5728, 0.3608], ["O", "18f", 0.0677, 0.5404, 0.1187], ["O", "18f", 0.0912, 0.164, 0.1039]], "relaxed_in": "r²SCAN", "starting_structure": "a guess, made by putting other elements into another crystal's structure, and relaxing or resizing it with learned potentials"}, "ground_state": {"method": "r²SCAN", "program": "dft", "energy_above_hull_meV_per_atom": 0, "magnetic_order": "antiferromagnetic"}, "notes_on_the_results": {"notes": ["By Löwdin's projections in the DFT code, Ir's d orbitals hold 6.93 electrons, and dxy + dx²−y² − (dxz + dyz)/2 − dz² is +0.49, with z along the axis of Vzz. These counts move charge from anions to cations, so they compare only between sites with like neighbours, and to about 0.03 electron. A positive imbalance makes Vzz more positive, but uneven p orbitals, which aren't counted, often outweigh it.", "The gradient at Ir is less sure than the known error says.", "The remaining notes are on the crystal's structure and ground state.", "The spins lie 7.5 Å or more apart and hardly couple, so they would be paramagnetic at all but the lowest temperatures.", "Without a U, the gap in r²SCAN of a compound with moments on an open d shell can be several times too narrow.", "We don't give the band gap with spin–orbit coupling, which is in doubt."]}, "run_times": {"this_property": ["r²SCAN single point with electric field gradients (54 atoms, 4×4×4 k-mesh, spin-polarised): 2.0 min on 16 vCPUs (Intel Xeon).", "r²SCAN single point (54 atoms, 4×4×4 k-mesh, spin-polarised): 3.2 min on 16 vCPUs (Intel Xeon).", "Together these used 83 vCPU-minutes."]}}